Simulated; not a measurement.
{"formula": "K4CaZn3F12", "space_group": "Im-3m", "property": "electric field gradients and quadrupole couplings", "method": {"name": "r²SCAN", "program": "dft", "known_error": "In our tests on 74 crystals, 83 quadrupole couplings of various elements lay typically 10% from the measured ones, and within 25% four times in five, though small ones can be far off."}, "notes": ["The gradients are for atoms at rest. Vzz is the tensor's principal value of largest size. A coupling is the size of eQVzz/h, for the isotope's tabulated quadrupole moment Q (Stone, IAEA, INDC(NDS)-0833, 2021). A site's number counts its element's sites in the structure's order.", "The remaining notes are on the crystal's structure and ground state.", "The gap of a halide in r²SCAN is typically 25 to 35% too narrow, by our tests."], "values": {"sites": {"K": {"Vzz_1e21_V_per_m2": 1.06, "asymmetry": 0.0, "isotope": "39K", "quadrupole_coupling_size_MHz": 1.54, "highest_NQR_line_MHz": 0.772}, "Ca": {"Vzz_1e21_V_per_m2": 0.0}, "Zn": {"Vzz_1e21_V_per_m2": -3.27, "asymmetry": 0.0, "Vzz_axis": "along ⟨100⟩ (towards a neighbouring F)", "isotope": "67Zn", "quadrupole_coupling_size_MHz": 9.65, "highest_NQR_line_MHz": 2.9}, "F1": {"Vzz_1e21_V_per_m2": 8.53, "asymmetry": 0.0}, "F2": {"Vzz_1e21_V_per_m2": 5.11, "asymmetry": 0.0}}}, "structure": {"cell": {"a": 8.274}, "sites": [["K", "8c", 0.25, 0.25, 0.25], ["Ca", "2a", 0, 0, 0], ["Zn", "6b", 0, 0.5, 0.5], ["F", "12d", 0.25, 0, 0.5], ["F", "12e", 0.2629, 0, 0]], "relaxed_in": "r²SCAN", "starting_structure": "a calculated one from the Alexandria database"}, "ground_state": {"method": "r²SCAN", "program": "dft", "energy_above_hull_meV_per_atom": 17, "magnetic_order": "none"}, "notes_on_the_results": {"notes": ["Among the atoms of Zn, Vzz lies along 3 different directions."]}, "run_times": {"this_property": ["r²SCAN single point with electric field gradients (20 atoms, 6×6×6 k-mesh): 13 s on 4 vCPUs (Intel Xeon)."]}}